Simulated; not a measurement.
{"formula": "Ba2Pt4Ga3Ge", "space_group": "P-4m2", "property": "Bader charges", "method": {"name": "r²SCAN, with Bader's analysis of the density", "program": "our DFT code", "known_error": "In our tests on over 100 crystals, our DFT code's and VASP's mean charges of an element differed by 0.01 e in the median, and by about 0.3 e at most, in perchlorates, where our DFT code's match a calculation with all the electrons."}, "notes": ["Sites are numbered by element in the order of the structure's list, and are given only where an element's atoms differ by 0.05 e or more.", "A Bader charge is not an oxidation state: in a salt it's usually smaller, and in an alloy it also counts how the atoms share the space.", "Our own script averages the atoms' charges, and gives any maximum of the density on a bond between two like atoms of a non-metal or metalloid to those atoms.", "Electrons between the atoms, as in an electride, count as an atom's unless the density has a maximum there.", "The values leave out spin–orbit coupling."], "structure": {"cell": {"a": 4.53, "c": 10.216}, "sites": [["Ba", "2g", 0, 0.5, 0.248], ["Pt", "1a", 0, 0, 0], ["Pt", "1b", 0.5, 0.5, 0], ["Pt", "2g", 0, 0.5, 0.6206], ["Ga", "1c", 0.5, 0.5, 0.5], ["Ga", "2g", 0, 0.5, 0.8799], ["Ge", "1d", 0, 0, 0.5]], "relaxed_in": "r²SCAN", "starting_structure": "a calculated one from the Alexandria database"}, "values": {"mean_charges_e": {"Ba": 1.31, "Pt": -1.09, "Ga": 0.5, "Ge": 0.25}, "charges_of_unlike_sites_e": {"Pt1": -0.95, "Pt2": -0.95, "Pt3": -1.24}, "mean_basin_volumes_Å3": {"Ba": 23.7, "Pt": 25.1, "Ga": 14.9, "Ge": 17.1}}, "ground_state": {"method": "r²SCAN", "program": "our DFT code", "energy_above_hull_meV_per_atom": 53, "magnetic_order": "none"}, "run_times": {"this_property": ["Our DFT code, r²SCAN single point with Bader charges (10 atoms, 432 k-points): 49 s on 4 vCPUs (AMD EPYC)."]}}